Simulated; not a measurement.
{"formula": "C8H16CdCl4N6O2", "space_group": "P-1", "property": "relaxed structure and formation energy", "method": {"name": "r²SCAN+rVV10", "program": "dft", "known_error": "On molecular and organic crystals with hydrogen in our tests, none with a Hubbard U, it put 14 formation energies 0.1 eV per atom below their measured enthalpies, and made volumes 5% too small, on average. Its competing phases and elements may have used any of our builds. Put on one zero, their energies agreed within 0.13 meV per atom in nine of ten, but about one magnetic run in fifty ended in another state."}, "notes": ["The hull is built from a list of measured and predicted phases of these elements, in the same method. Most of those were relaxed by a learned potential and then loosely by DFT, which in a few left the potential's cell as it was.", "The formation energy leaves out zero-point energy, which matters with so much hydrogen, and in our tests those of compounds rich in N–H bonds lay 0.06 to 0.19 eV per atom below their measured enthalpies.", "The cohesive energy is relative to free atoms, and not to free molecules.", "An organic compound can lie far above the hull and still keep, since its bonds change only over high barriers.", "The groups are judged by their atoms' distances, and leave out bonds to metals.", "A label such as C1 counts that element's sites, in the structure's order.", "The formation energy is relative to hcp Cd, graphite, O₂ molecules, N₂ molecules, H₂ molecules and Cl₂ molecules.", "Our list of phases has no other structure of this formula, so none was compared.", "In a crystal of molecules, the gap in r²SCAN+rVV10 was typically 35 to 45% narrower than by G₀W₀ in our tests."], "structure": {"cell": {"a": 7.528, "b": 7.611, "c": 14.699, "alpha": 78.62, "beta": 85.86, "gamma": 81.6}, "sites": [["Cd", "2i", 0.0599, 0.2294, 0.2872], ["C", "2i", 0.1598, 0.7061, 0.5027], ["C", "2i", 0.1858, 0.6652, 0.4065], ["C", "2i", 0.222, 0.7264, 0.0003], ["C", "2i", 0.3279, 0.0074, 0.9102], ["C", "2i", 0.3579, 0.5131, 0.9211], ["C", "2i", 0.397, 0.6961, 0.8696], ["C", "2i", 0.451, 0.7154, 0.4552], ["C", "2i", 0.4554, 0.6632, 0.2935], ["O", "2i", 0.0201, 0.7154, 0.5495], ["O", "2i", 0.418, 0.3657, 0.9052], ["N", "2i", 0.131, 0.791, 0.0689], ["N", "2i", 0.2411, 0.5471, 0.9948], ["N", "2i", 0.3082, 0.8171, 0.9287], ["N", "2i", 0.3264, 0.7309, 0.5273], ["N", "2i", 0.3789, 0.2661, 0.5399], ["N", "2i", 0.3763, 0.6703, 0.3858], ["H", "2i", 0.0729, 0.7063, 0.1217], ["H", "2i", 0.1029, 0.7678, 0.3584], ["H", "2i", 0.133, 0.9207, 0.0771], ["H", "2i", 0.1472, 0.533, 0.4045], ["H", "2i", 0.1938, 0.4458, 0.0433], ["H", "2i", 0.2678, 0.0736, 0.8446], ["H", "2i", 0.2638, 0.0727, 0.9657], ["H", "2i", 0.3021, 0.2375, 0.5992], ["H", "2i", 0.3413, 0.7282, 0.8005], ["H", "2i", 0.3462, 0.7842, 0.5838], ["H", "2i", 0.344, 0.219, 0.4838], ["H", "2i", 0.3986, 0.3644, 0.7056], ["H", "2i", 0.4062, 0.5542, 0.2687], ["H", "2i", 0.416, 0.7912, 0.2464], ["H", "2i", 0.4706, 0.0212, 0.9055], ["H", "2i", 0.4587, 0.2952, 0.1388], ["Cl", "2i", 0.063, 0.4476, 0.758], ["Cl", "2i", 0.1504, 0.181, 0.1208], ["Cl", "2i", 0.1644, 0.9842, 0.6775], ["Cl", "2i", 0.3634, 0.137, 0.3498]], "relaxed_in": "r²SCAN+rVV10", "before_relaxation": {"source": "a measured one from the Crystallography Open Database", "space_group": "P-1", "cell": {"a": 7.52, "b": 7.676, "c": 15.076, "alpha": 79.48, "beta": 85.44, "gamma": 83.21}, "sites": [["Cd", "2i", 0.0667, 0.2259, 0.281], ["C", "2i", 0.1579, 0.7105, 0.5043], ["C", "2i", 0.1888, 0.6695, 0.4096], ["C", "2i", 0.2295, 0.7185, 0.001], ["C", "2i", 0.3227, 0.0033, 0.911], ["C", "2i", 0.3552, 0.5126, 0.9176], ["C", "2i", 0.3922, 0.6952, 0.8682], ["C", "2i", 0.4526, 0.7238, 0.4601], ["C", "2i", 0.4703, 0.6657, 0.3022], ["O", "2i", 0.0172, 0.7179, 0.5494], ["O", "2i", 0.4094, 0.3692, 0.898], ["N", "2i", 0.143, 0.78, 0.0708], ["N", "2i", 0.2474, 0.5415, 0.9942], ["N", "2i", 0.3113, 0.8115, 0.9303], ["N", "2i", 0.3242, 0.7378, 0.5299], ["N", "2i", 0.3776, 0.2535, 0.5337], ["N", "2i", 0.3818, 0.6782, 0.3914], ["H", "2i", 0.092, 0.704, 0.1156], ["H", "2i", 0.1208, 0.7573, 0.367], ["H", "2i", 0.142, 0.884, 0.0753], ["H", "2i", 0.1565, 0.5519, 0.4071], ["H", "2i", 0.212, 0.462, 0.0292], ["H", "2i", 0.2574, 0.0553, 0.8587], ["H", "2i", 0.2722, 0.0551, 0.9619], ["H", "2i", 0.311, 0.238, 0.5785], ["H", "2i", 0.3364, 0.7239, 0.8107], ["H", "2i", 0.34, 0.776, 0.5702], ["H", "2i", 0.347, 0.215, 0.486], ["H", "2i", 0.4024, 0.358, 0.6926], ["H", "2i", 0.4273, 0.5708, 0.2792], ["H", "2i", 0.444, 0.7761, 0.2617], ["H", "2i", 0.4461, 0.0256, 0.8996], ["H", "2i", 0.48, 0.2962, 0.1423], ["Cl", "2i", 0.0467, 0.4574, 0.7557], ["Cl", "2i", 0.147, 0.1794, 0.1176], ["Cl", "2i", 0.1598, 0.9864, 0.6799], ["Cl", "2i", 0.3633, 0.1375, 0.3435]]}}, "values": {"formation_energy_eV_per_atom": -0.464, "energy_above_hull_meV_per_atom": 142, "cohesive_energy_eV_per_atom": 4.25, "band_gap_eV": 4.02, "gap_is_direct": false, "least_direct_gap_eV": 4.1, "density_g_per_cm3": 1.96, "volume_Å3_per_atom": 11.03, "magnetic_order": "none", "covalent_groups_of_non_metals_per_formula_unit": {"C4H8N3O": 2}, "dimensions_of_bonding": 0, "is_polar": false, "nearest_neighbours_Å": {"N–H": 1.02, "C–H": 1.09, "C–O": 1.21, "C–N": 1.31, "H–Cl": 2.17, "Cd–Cl": 2.47}, "neighbours": {"Cd": "4 Cl (2 at 2.47, 1 at 2.48 and 1 at 2.57 Å) and 1 O at 2.53 Å [CdCl₄O trigonal bipyramid]", "C1 and C5": "1 O at 1.21 to 1.22 Å, 1 N at 1.38 Å and 1 C at 1.50 to 1.51 Å", "C2 and C6": "2 H at 1.09 to 1.10 Å (108° apart), 1 N at 1.45 Å and 1 C at 1.50 to 1.51 Å (N–C–C 103°)", "C3 and C7": "3 N at 1.31 to 1.38 Å", "C4 and C8": "3 H at 1.09 Å and 1 N at 1.45 Å", "O1": "1 C at 1.22 Å and 1 Cd at 2.53 Å (C–O–Cd 134°)", "O2": "1 C at 1.21 Å", "N1 and N5": "2 H at 1.02 to 1.03 Å (116 to 118° apart) and 1 C at 1.31 to 1.32 Å", "N2 and N4": "1 H at 1.02 to 1.03 Å and 2 C at 1.37 to 1.38 Å (C–N–C 110 to 111°)", "N3 and N6": "3 C at 1.32 to 1.45 Å", "H1, H3, H5 and H11": "1 N at 1.02 to 1.03 Å, facing 1 Cl at 2.17 to 2.22 Å (N–H···Cl 160 to 173°)", "H2, H4, H6, H7, H9, H12, H13, H14, H15 and H16": "1 C at 1.09 to 1.10 Å", "H8 and H10": "1 N at 1.02 Å, facing 1 Cl at 2.38 to 2.46 Å (N–H···Cl 136°)", "Cl1, Cl3 and Cl4": "1 H at 2.17 to 2.38 Å (bonded to another atom) and 1 Cd at 2.47 to 2.48 Å", "Cl2": "2 H at 2.17 and 2.22 Å (bonded to other atoms) and 1 Cd at 2.57 Å"}, "lowest_mixture_of_other_formulas": [{"formula": "NH4Cl", "space_group": "P-43m", "share_of_atoms": 0.51, "formation_energy_eV_per_atom": -0.706, "structure_is_from": "the Materials Project"}, {"formula": "C", "share_of_atoms": 0.197}, {"formula": "Cd(NH3)2Cl2", "space_group": "C2/m", "share_of_atoms": 0.127, "formation_energy_eV_per_atom": -0.738, "structure_is_from": "the Materials Project"}, {"formula": "CdCO3", "space_group": "R-3c", "share_of_atoms": 0.077, "formation_energy_eV_per_atom": -1.547, "structure_is_from": "the Materials Project"}, {"formula": "N2", "space_group": "P4_2/mnm", "share_of_atoms": 0.046, "formation_energy_eV_per_atom": -0.047, "structure_is_from": "the Materials Project"}, {"formula": "NH4CH2O2N", "space_group": "Ibam", "share_of_atoms": 0.043, "formation_energy_eV_per_atom": -0.731, "structure_is_from": "the Materials Project"}], "energy_above_that_mixture_meV_per_atom": 142}, "measured": ["Measured at 100 K: a = 7.520 Å, b = 7.676 Å, c = 15.076 Å, α = 79.48°, β = 85.44° and γ = 83.21° (Boufas et al., Acta Crystallographica E, 2009; COD 2222575). The relaxed volume is 3.8% smaller. In the measured cell, the relaxed fractional coordinates put every atom but H within 0.19 Å of its measured place, and every H within 0.33 Å. A measured place of H is often rough, above all where it was found with X-rays, which hardly see H and put it too near the atom that it is bonded to."], "notes_on_the_results": {"notes": ["DFT reaches this structure both by itself and after a learned potential has taken the relaxation's first steps. No distortion of lower symmetry was looked for, except any that an order of spins or orbitals brings, so the crystal may be unstable against one.", "The strongest bonds, judged by their lengths, form separate CdC₄ON₃H₈Cl₄ and C₄H₈ON₃ groups, and the shortest contact between those is H–Cl at 2.17 Å. Between atoms other than H it is C–O at 2.89 Å.", "No moments survive from a start with parallel spins.", "The band gap is indirect, from the zone-boundary point k = (0.5, 0.5, 0) to the zone-boundary point k = (0, 0.5, 0). The least direct gap lies at a point near k = (0.21, 0.37, 0.08). Here k is in the reciprocal axes of the conventional cell."]}, "run_times": {"relaxation_and_ground_state": ["The learned potential PET-MAD, first guess at the structure, which DFT may not use (74 atoms): 48 s on 4 vCPUs (AMD EPYC).", "r²SCAN+rVV10 single point, 2 runs (74 atoms, 12 k-points, spin-polarised): 15 to 30 s each on 16 vCPUs (Intel Xeon).", "r²SCAN+rVV10 relaxation, 4 runs (74 atoms): from 14 s (18 k-points, 2 steps) to 52 s (8 k-points, 12 steps) on 16 vCPUs, summing to 2.4 min.", "r²SCAN+rVV10 single point with band energies, 3 runs (74 atoms, 18 k-points): from 19 s (bands at 15 k-points) to 33 s (bands at 62 k-points) on 16 vCPUs, summing to 77 s.", "Together these used 73 vCPU-minutes."]}}